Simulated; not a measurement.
{"property": "capture of carriers at a defect's level", "host": "monoclinic HfO₂", "formula": "HfO2", "space_group": "P2_1/c", "defect": "Lu on a site of Hf next to Nb on a site of Hf", "symbol": "Lu_Hf–Nb_Hf", "level": "(0/-1)", "series": ["Capture at the levels of Lu_Hf–Nb_Hf in monoclinic HfO₂", "Capture at the (0/-1) level of Lu_Hf in monoclinic HfO₂, alone and with a neighbouring defect", "Capture at the (0/-1) level of Nb_Hf in monoclinic HfO₂, alone and with a neighbouring defect"], "method": "Every value is calculated by DFT, and not measured, in our plane-wave PAW DFT code. Each is under its method's name: the screened hybrid HSE06; DD-r²SCAN, which is r²SCAN with a share of 1/ε∞ = 0.22 of unscreened exact exchange; the middle-range hybrid HISS; or plain r²SCAN, whose gap is too narrow. The cell has 144 sites, on r²SCAN's lattice, with one mean-value k-point and smooth cutoffs centred on 510 eV (HSE06 and HISS) and 540 eV (DD-r²SCAN and r²SCAN). Each charge's start came from a search of many sites, shapes and spins in r²SCAN and HSE06, on an earlier build. HSE06 relaxed those starts. To find two states that a downhill path joins, one charge's structure is then given the other charge and relaxed. Each method relaxed both states at those spins, and followed each along the line through the minima, with closed shells kept unpolarised. Lower electronic states were searched for at both minima's structures, and not at the other points. The points take a looser SCF tolerance than the default, which moved a test's energy by under 0.2 meV. Where the carrier leaves its orbital on the defect, the difference of the two curves is extended as a straight line. Levels have Kumagai and Oba's correction (Phys. Rev. B 89, 195205), and count from that method's own band edges. The ions beyond the cell are added, as a second vibration that a point charge displaces, to the relaxation energies, Huang–Rhys factors, light, barriers and cross-sections. Cross-sections follow Alkauskas, Yan and Van de Walle (Phys. Rev. B 90, 075202), on each method's anharmonic curves. All take HSE06's electron–phonon coupling with the bands within 26 meV of the edge, uncorrected for the cell's charge, and a point charge's Sommerfeld factor at HSE06's harmonic mean mass. That analysis is by our own code. There is no spin–orbit coupling, dispersion term, vibrational entropy or narrowing of the gap by vibrations.", "lab_check": {"result": "This kind missed most of the marks that were set before it was compared with measurements. Only its levels passed. The figures are HSE06's, mostly for Si, Ge and GaN, and no gate oxide or silicon nitride was checked.", "levels": "Passed in HSE06 and DD-r²SCAN, and missed in the other two. 55 of 57 were found, and missed by 0.13 eV on average (10% of the gap), and by up to 0.67. DD-r²SCAN's missed by 0.13, HISS's by 0.18 and r²SCAN's by 0.28. Differences within a host missed by 0.14 eV, which is 90% of their mean size, though those over 0.2 eV had the right sign in 93% of pairs. The only three in oxides (Ga₂O₃ and ZnO) were all about 0.4 eV too shallow (34 to 71% of their depth). HSE06's gaps of GaN and AlN are 8% too narrow, and the other hybrids' 5 to 16% too wide. Oxides' gaps may be further off.", "relaxation_energies": "Missed. 20 were too large by 0.17 eV on average (53% of the measured mean), as an offset and not a factor, and the other hybrids' were larger still. In GaN about 0.07 eV of that comes from how the measured ones are defined. Changes within a host were good to 28%, and those over 0.1 eV had the right sign in 96% of pairs. Ten phonon energies were 37% too low, largely as they leave out the ions beyond the cell.", "light": "Missed. All 16 energies were too low, by 0.45 eV on average (17%; DD-r²SCAN's missed by 12% and HISS's by 11%) and by up to 1.3 in ZnO, though changes over 0.2 eV within a host all had the right sign. Ten widths in GaN were within 11% on average, but their order was unreliable.", "cross_sections": "Missed badly. 30 of 44 got a value. The 16 that release under three times their relaxation energy were off by a median factor of 10, and by up to 10⁵. The other 14 were off by a median factor of about 6,000, and by up to 10¹⁰ or more, nearly all too low, as were all 7 at attractive centres.", "barriers": "Missed. The cross-sections' own had a value for only 11, which missed by 0.02 eV on average, or as much as their size. Of the 16 classical barriers on the curves, 8 were under 0.1 eV, and the rest were 0.12 to 2.3 eV. So a high barrier or a small cross-section here doesn't show that the real capture is slow."}, "known_error": "A random sample, of 69 levels of 25 defects, was repeated in HSE06 in a cell about twice as large, at one k-point. In gaps over 2 eV the levels moved by 0.3% of the gap on average, the relaxation energies by 1.5% of their mean and the barriers by 5% of theirs. In narrower gaps those were 1.3%, 7% and 27%, the last mostly in a few cases. Cross-sections typically moved under twofold, but at worst by over 10⁵ (in Ge). By the later, fuller set of those repeats, about one in nine distances between the minima, and one in seven Huang–Rhys factors, moved by 10% or more. Searching 26 crossings in all coordinates changed their barriers by about 20% of their mean, and lowered 5 by over 0.1 eV. In a small cell, VASP's HSE06 repeated 172 sums of the two relaxation energies to 0.3% of their mean in the wider gaps, and to 0.5% in the narrower. In one more it ended in another electronic state, and was 55% higher. A barrier that rests on an extended curve is rough. Searching 61 defects again, with three times the random moves, found a lower state at 7 of their 183 stable charges (4%).", "definitions": "Q is the mass-weighted distance along the straight line from the higher charge's minimum (x = 0) to the lower's (x = 1). A charge's relaxation energy is its energy at the other's structure above its own minimum. Its phonon energy is from the cell's curvature along Q about that minimum, and its Huang–Rhys factor counts the phonons in its relaxation. A barrier on the curves is the least classical energy at which the two states meet, with the carrier at its band's edge. Tunnelling or a crossing off the line can make a real activation energy far lower, and a repulsive centre's field adds to it. Marcus's is (released − λ)²/4λ, for the mean relaxation energy λ, where the two are within twofold. A capture is inverted if it releases more than the final charge's relaxation energy. Light's energies are vertical ones, between the level and that band's edge. They're given where they lie in the gap and both charges keep the carrier on the defect, and don't show that it glows. A width is at half height, for a Gaussian. It takes one vibration along the line for all those in the cell, and so is narrower than they would give wherever soft and stiff ones both take part. A cross-section is for direct capture by many phonons alone, into one final structure, and is the coefficient over √(3kT/m), with the density-of-states mass. It leaves out capture through excited or hydrogen-like states, other vibrations, Auger capture and light, so a real one can be far larger. The carrier is taken to be in its band, though many oxides trap holes by themselves. A host's atom between the sites, with an empty site beside it, has sometimes just swung aside by about 1 Å, with its bonds whole. A small v is a vacancy.", "notes_with_values_in_HSE06_unless_they_name_another_method": ["In this host HSE06 traps a hole with no defect, about 0.11 eV from its band's edge. So a defect binds one only by as much as its level is deeper than that."], "band_gap_eV": {"HSE06": 5.72, "DD-r²SCAN": 6.58, "HISS": 6.58, "r²SCAN": 4.59}, "level_above_valence_band_eV": {"HSE06": 4.01, "DD-r²SCAN": 4.37, "HISS": 4.39, "r²SCAN": 3.37}, "distance_between_the_minima_u½Å": {"HSE06": 1.42, "DD-r²SCAN": 1.43, "HISS": 1.39, "r²SCAN": 1.4}, "longest_move_of_an_atom_Å": {"HSE06": 0.1, "DD-r²SCAN": 0.11, "HISS": 0.1, "r²SCAN": 0.11}, "part_of_each_relaxation_energy_from_ions_beyond_the_cell_eV": 0.28, "states": [{"charge": 0, "net_spin_μB": 0, "structure_in_HSE06": "One Nb lies on a 7-fold site of Hf, with 7 O at 1.90 to 2.26 Å. One Lu lies on a 7-fold site of Hf, with 7 O at 2.13 to 2.32 Å. Those two atoms are 3.30 Å apart.", "relaxation_energy_eV": {"HSE06": 0.93, "DD-r²SCAN": 0.96, "HISS": 1.01, "r²SCAN": 0.85}, "phonon_energy_meV": {"HSE06": 53, "DD-r²SCAN": 54, "HISS": 58, "r²SCAN": 50}, "Huang_Rhys_factor": {"HSE06": 16.0, "DD-r²SCAN": 16.0, "HISS": 16.0, "r²SCAN": 15.0}}, {"charge": -1, "net_spin_μB": 1, "structure_in_HSE06": "One Nb lies on a 7-fold site of Hf, with 7 O at 2.01 to 2.26 Å. One Lu lies on a 7-fold site of Hf, with 7 O at 2.14 to 2.34 Å. Those two atoms are 3.29 Å apart.", "relaxation_energy_eV": {"HSE06": 0.93, "DD-r²SCAN": 0.97, "HISS": 1.02, "r²SCAN": 0.84}, "phonon_energy_meV": {"HSE06": 51, "DD-r²SCAN": 53, "HISS": 56, "r²SCAN": 49}, "Huang_Rhys_factor": {"HSE06": 16.0, "DD-r²SCAN": 16.0, "HISS": 17.0, "r²SCAN": 15.0}}], "electron_capture": {"reaction": "Lu_Hf–Nb_Hf(0) + e⁻ → Lu_Hf–Nb_Hf(-1)", "centre": "neutral", "energy_released_eV": {"HSE06": 1.71, "DD-r²SCAN": 2.21, "HISS": 2.18, "r²SCAN": 1.21}, "barrier_rests_on_an_extended_curve_in": "r²SCAN", "barrier_on_the_curves_eV": {"r²SCAN": 0.05}, "Marcus's_barrier_eV": {"HSE06": 0.16, "DD-r²SCAN": 0.4, "HISS": 0.34, "r²SCAN": 0.04}, "emitted_light_eV": {"HSE06": 0.78, "DD-r²SCAN": 1.24, "HISS": 1.16, "r²SCAN": 0.38}, "its_width_at_0_K_eV": {"HSE06": 0.56, "DD-r²SCAN": 0.58, "HISS": 0.6}, "absorbed_light_that_frees_the_carrier_eV": {"HSE06": 2.64, "DD-r²SCAN": 3.18, "HISS": 3.19, "r²SCAN": 2.06}, "direct_multiphonon_cross_section_at_300_K_cm²": {"HSE06": 7.4e-16, "DD-r²SCAN": 8.1e-18, "HISS": 3e-17, "r²SCAN": 9.6e-15}, "its_range_among_the_hybrids_in_decades": 2.0, "in_HSE06": {"coupling_eV_per_u½Å": 0.065, "coupling_taken_at": "Lu_Hf–Nb_Hf(-1)", "Sommerfeld_factor_at_300_K": 1.0, "coefficient_at_300_K_cm³_per_s": 7e-09, "cross_section_cm²": {"150 K": 6.7e-16, "450 K": 1.1e-15}, "its_activation_energy_near_300_K_eV": 0.02}}, "hole_capture": {"reaction": "Lu_Hf–Nb_Hf(-1) + h⁺ → Lu_Hf–Nb_Hf(0)", "centre": "attractive", "energy_released_eV": {"HSE06": 4.01, "DD-r²SCAN": 4.37, "HISS": 4.39, "r²SCAN": 3.37}, "barrier_on_the_curves_eV": {"HSE06": "over 2.5", "DD-r²SCAN": "over 2.5", "HISS": "over 2.5"}, "Marcus's_barrier_eV": {"HSE06": "over 2.5", "DD-r²SCAN": "over 2.5", "HISS": "over 2.5", "r²SCAN": 1.9}, "emitted_light_eV": {"HSE06": 3.08, "DD-r²SCAN": 3.4, "HISS": 3.38, "r²SCAN": 2.52}, "its_width_at_0_K_eV": {"HSE06": 0.56, "DD-r²SCAN": 0.57, "HISS": 0.59, "r²SCAN": 0.53}, "absorbed_light_that_frees_the_carrier_eV": {"HSE06": 4.94, "DD-r²SCAN": 5.34, "HISS": 5.41, "r²SCAN": 4.21}, "doubts_on_the_cross_section": "In HSE06 the capture releases over three times its relaxation energy, where one vibration gives far too little, and other routes usually take over. An attractive centre often captures much faster through its hydrogen-like states.", "direct_multiphonon_cross_section_at_300_K_cm²": {"HSE06": "under 1e-24", "DD-r²SCAN": "under 1e-24", "HISS": "under 1e-24", "r²SCAN": "under 1e-24"}, "in_HSE06": {"coupling_eV_per_u½Å": 0.013, "coupling_taken_at": "Lu_Hf–Nb_Hf(0)", "Sommerfeld_factor_at_300_K": 15.0}}, "agreement_between_methods": {"the_level_lies": {"in the gap's upper half": "HSE06, DD-r²SCAN, HISS and r²SCAN"}, "the_lower_barrier_on_the_curves_is": {"the electron's": "HSE06, DD-r²SCAN, HISS and r²SCAN"}, "the_electron's_capture_is": {"inverted": "HSE06, DD-r²SCAN, HISS and r²SCAN"}, "the_hole's_capture_is": {"inverted": "HSE06, DD-r²SCAN, HISS and r²SCAN"}, "range_of_λ_among_the_hybrids_as_percent_of_its_mean": 9}, "atoms_in_HSE06": {"orbital_that_takes_the_carrier": "By Löwdin's projections at x = 0.5 and one k-point, which can make like atoms differ, it has 74% on Nb1 (mostly d), and 1% on the half of the atoms that is furthest from the defect.", "bonds_and_near_distances_that_change_most_Å_from_0_to_-1": ["O1–Nb1 1.902 → 2.016", "Hf2–O1 2.117 → 2.008", "O2–Nb1 1.927 → 2.015", "Hf3–O4 2.309 → 2.227", "O4–Nb1 2.089 → 2.170", "Hf1–O2 2.191 → 2.125"], "columns": "atom | place at x = 0, in Å from the defect's middle | move to x = 1, in Å | moments at x = 0 and 1, in μB | Bader charges likewise", "nearest_atoms": ["Nb1 | 1.21 -0.22 1.10 | 0.03 0.00 -0.03 | 0.00 0.77 | 2.94 2.56", "Lu1 | -1.21 0.22 -1.10 | 0.01 0.01 0.03 | 0.00 0.01 | 2.24 2.24", "O1 | -0.34 0.87 0.93 | -0.07 0.05 -0.02 | 0.00 0.03 | -1.26 -1.32", "O2 | 0.10 -1.64 1.78 | -0.02 -0.04 0.04 | 0.00 0.02 | -1.28 -1.33", "O3 | 0.63 -0.83 -0.70 | 0.02 0.01 -0.04 | 0.00 0.01 | -1.30 -1.32", "O4 | 1.89 1.23 2.45 | -0.01 0.06 0.06 | 0.00 0.02 | -1.37 -1.39", "O5 | -0.02 1.83 -1.82 | 0.01 0.00 -0.01 | 0.00 0.00 | -1.36 -1.36", "O6 | 2.83 -1.27 0.18 | 0.07 -0.04 -0.07 | 0.00 0.02 | -1.37 -1.39", "O7 | 2.34 -1.20 2.70 | 0.03 -0.01 0.01 | 0.00 0.01 | -1.37 -1.39", "O8 | -1.91 -1.28 -2.56 | 0.00 0.00 0.00 | 0.00 0.00 | -1.41 -1.41", "O9 | -2.78 1.40 -0.03 | -0.05 0.00 -0.02 | 0.00 0.00 | -1.42 -1.42", "O10 | 2.32 1.35 -0.10 | 0.02 0.02 -0.01 | 0.00 0.01 | -1.39 -1.40", "O11 | -2.34 -1.36 0.14 | -0.01 0.00 0.00 | 0.00 0.00 | -1.40 -1.41", "O12 | -2.39 1.33 -2.77 | 0.00 0.00 0.00 | 0.00 0.00 | -1.41 -1.41", "Hf1 | 0.82 -2.35 3.72 | -0.01 0.01 -0.02 | 0.00 0.01 | 2.77 2.77", "Hf2 | -1.65 2.41 1.54 | 0.02 -0.02 -0.01 | 0.00 0.01 | 2.77 2.75", "Hf3 | 0.81 2.84 3.70 | 0.01 0.00 0.00 | 0.00 0.00 | 2.77 2.77"]}, "curves_in_HSE06": {"columns": "x | Q in u½Å | the cell's energy in eV above its own minimum, of Lu_Hf–Nb_Hf(0) | of Lu_Hf–Nb_Hf(-1). Brackets mark a point that the curve leaves out, as one charge's electrons are changing their state there or before it, and a dash one that wasn't obtained.", "points": ["-1.85 | -2.63 | 2.618 | –", "-1.38 | -1.97 | 1.414 | –", "-0.93 | -1.32 | 0.612 | (2.365)", "-0.46 | -0.65 | 0.147 | 1.382", "0.00 | 0.00 | 0.000 | 0.646", "0.25 | 0.36 | 0.042 | 0.363", "0.50 | 0.71 | 0.164 | 0.161", "0.75 | 1.07 | 0.366 | 0.040", "1.00 | 1.42 | 0.644 | 0.000", "1.97 | 2.80 | 2.422 | 0.600", "2.48 | 3.53 | 3.800 | 1.403", "3.01 | 4.28 | 5.563 | 2.606"]}, "host_crystal": {"primitive_cell_Å": ["5.1136 0.0000 -0.0068", "0.0000 5.1816 0.0000", "-0.8647 0.0000 5.2237"], "supercell_matrix": [[-1, 2, -1], [1, 2, 1], [2, -1, -1]], "nearest_image_Å": 12.4, "means_over_directions_in_r²SCAN": {"optical_permittivity": 4.55, "static_permittivity": 17.6, "mean_longitudinal_optical_phonon_meV": 83}, "masses_of_one_band_and_valley_in_HSE06": {"electron": {"density_of_states": 1.6, "harmonic_mean": 1.3}, "hole": {"density_of_states": 3.1, "harmonic_mean": 2.7}}}, "run_times": ["HSE06 relaxation and search for lower electronic states in our DFT code, 3 runs (144 atoms): 29 to 52 s each on one H100.", "HSE06 in our DFT code: both charges' relaxations, the points of both curves, and the searches for lower electronic states (144 atoms): 285 s on one H100.", "HSE06 relaxation of the perfect supercell, and band edges in the primitive cell, in our DFT code (144 atoms): 19 s on one H200.", "HSE06 electron–phonon couplings with the band edges in our DFT code (144 atoms): 195 s on one H100.", "DD-r²SCAN in our DFT code: both charges' relaxations, the points of both curves, and the searches for lower electronic states (144 atoms): 410 s on one H100.", "DD-r²SCAN relaxation of the perfect supercell, and band edges in the primitive cell, in our DFT code (144 atoms): 17 s on one H200.", "HISS in our DFT code: both charges' relaxations, the points of both curves, and the searches for lower electronic states (144 atoms): 364 s on one H100.", "HISS relaxation of the perfect supercell, and band edges in the primitive cell, in our DFT code (144 atoms): 49 s on one H200.", "r²SCAN in our DFT code: both charges' relaxations, the points of both curves, and the searches for lower electronic states (144 atoms): 1,154 s on 32 vCPUs (Intel Xeon 6975P-C).", "r²SCAN relaxation of the perfect supercell, and band edges in the primitive cell, in our DFT code (144 atoms): 20 s on 32 vCPUs (AMD EPYC)."]}